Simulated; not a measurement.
{"formula": "Pd3InSb8", "space_group": "R-3", "property": "relaxed structure and formation energy", "method": {"name": "r²SCAN+rVV10", "program": "dft"}, "notes": ["A learned potential took the relaxation's first steps, and DFT finished it. No distortion of lower symmetry was looked for, except any that an order of spins or orbitals brings, so the crystal may be unstable against one.", "The values with spin–orbit coupling rest on a further run, with no atom moved. All the others leave it out.", "The hull is built from a list of measured and predicted phases of these elements, in the same method. Most of those were relaxed by a learned potential and then loosely by DFT, which in a few left the potential's cell as it was.", "In our tests the cohesive energies of 22 transition metals missed by 0.4 eV per atom on average, and a compound carries its elements' errors in proportion.", "The states at the Fermi level are averaged over about 0.1 eV.", "A label such as Sb1 counts that element's sites, in the structure's order.", "The formation energy is relative to fcc Pd (ferromagnetic in r²SCAN+rVV10, unlike the real metal; the moments lower that metal by about 10 meV per Pd atom), fcc In and rhombohedral Sb.", "Our list of phases has no other structure of this formula, so none was compared."], "structure": {"cell": {"a": 9.364, "c": 11.553}, "sites": [["Pd", "9d", 0.5, 0, 0.5], ["In", "3b", 0, 0, 0.5], ["Sb", "6c", 0, 0, 0.1258], ["Sb", "18f", 0.0012, 0.2676, 0.6337]], "relaxed_in": "r²SCAN+rVV10", "before_relaxation": {"source": "a calculated one, made by putting other elements into a structure from the Materials Project or the Crystallography Open Database and relaxing it with the learned potential PET-OMat", "space_group": "R-3", "cell": {"a": 9.465, "c": 11.701}, "sites": [["Pd", "9d", 0.5, 0, 0.5], ["In", "3b", 0, 0, 0.5], ["Sb", "6c", 0, 0, 0.1253], ["Sb", "18f", 0.0024, 0.2685, 0.6348]]}}, "values": {"formation_energy_eV_per_atom": -0.241, "energy_above_hull_meV_per_atom": 57, "cohesive_energy_eV_per_atom": 3.44, "band_gap_eV": 0.0, "states_at_fermi_level_per_eV_per_atom": 0.47, "unenhanced_sommerfeld_coefficient_mJ_per_K2_per_mol_of_atoms": 1.12, "density_g_per_cm3": 8.0, "volume_Å3_per_atom": 24.37, "magnetic_order": "none", "formation_energy_with_spin_orbit_eV_per_atom": -0.242, "band_gap_with_spin_orbit_eV": 0.0, "states_at_fermi_level_with_spin_orbit_per_eV_per_atom": 0.44, "dimensions_of_bonding": 3, "is_polar": false, "nearest_neighbours_Å": {"Pd–Sb": 2.67, "In–Sb": 2.94}, "neighbours": {"Pd": "6 Sb (4 at 2.67 and 2 at 2.74 Å) [octahedron, angles 83 to 97°]", "In": "6 Sb at 2.94 Å [octahedron, angles 85 to 95°]", "Sb1": "3 Pd at 2.74 Å and 1 Sb at 2.91 Å", "Sb2": "2 Pd at 2.67 Å, 1 Sb at 2.85 Å and 1 In at 2.94 Å"}, "lowest_mixture_of_other_formulas": [{"formula": "PdSb2", "space_group": "Pa-3", "share_of_atoms": 0.75, "formation_energy_eV_per_atom": -0.353, "structure_is_from": "the Materials Project"}, {"formula": "InSb", "space_group": "F-43m", "share_of_atoms": 0.167, "formation_energy_eV_per_atom": -0.201, "structure_is_from": "the Materials Project"}, {"formula": "Sb", "share_of_atoms": 0.083}], "energy_above_that_mixture_meV_per_atom": 57}, "notes_on_the_results": {"notes": ["No moments survive from a start with parallel spins."], "on_the_method": {"known_error": "On compounds with a large volume per atom in our tests, it missed measured formation enthalpies by 0.06 eV per atom and volumes by 1.7% on average. Its competing phases and elements may have used any of our builds. Put on one zero, their energies agreed within 0.13 meV per atom in nine of ten, but about one magnetic run in fifty ended in another state."}}, "run_times": {"relaxation_and_ground_state": ["The learned potential PET-MAD, first guess at the structure, which DFT may not use (12 atoms): 9 s on 4 vCPUs (Intel Xeon).", "r²SCAN+rVV10 single point, 2 runs (12 atoms): 13 s (108 k-points, light settings) and 17 s (32 k-points, spin-polarised) on 4 vCPUs (Intel Xeon).", "r²SCAN+rVV10 single point, 2 runs (12 atoms): 6 s (108 k-points, spin-polarised, light settings) and 9 s (324 k-points) on 16 vCPUs (AMD EPYC).", "r²SCAN+rVV10 relaxation (12 atoms, 128 k-points, 5 steps): 7 s on 16 vCPUs (AMD EPYC).", "r²SCAN+rVV10 single point with band energies (12 atoms, 175 k-points, bands at 136 k-points): 14 s on 16 vCPUs (Intel Xeon).", "r²SCAN+rVV10 single point with density of states (12 atoms, 54 k-points, 432-point k-mesh for the density of states): 7 s on 16 vCPUs (AMD EPYC).", "r²SCAN+rVV10+SOC single point with density of states (12 atoms, 54 k-points, 432-point k-mesh for the density of states): 26 s on 16 vCPUs (Intel Xeon).", "Together these used 21 vCPU-minutes."]}}